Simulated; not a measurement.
{"material": "amorphous Al₇₁La₂₄Si₅ oxide", "family": "silicate, aluminate and oxynitride glasses", "design": {"Al": 71, "Mg": 0, "Sr": 0, "La": 24, "Y": 0, "Sc": 0, "Ta": 0, "Ti": 0, "nitrogen": 0}, "nominal_atomic_percent": {"Al": 28.12, "La": 9.51, "Si": 1.98, "O": 60.4}, "method": "A learned potential (a NEP fitted to r²SCAN) cooled 16 melts of about 399 atoms from 3250 K at 7 K/ps in LAMMPS. Anions were kept from pairing in the melts, and any percentage of N in the name is of the anions. The densities and neighbours are the potential's, at 300 K, over the 16 that stayed amorphous. The mean coordination counts the anions around a cation, which lie within 2.4 Å of Al, 3.2 Å of La and 2.1 Å of Si. The neighbours are counted in the same way. The rest are means over small cells, which the potential quenched faster. r²SCAN in the DFT code relaxed the atoms without spin, in a cell whose volume the potential had set, and HSE06 was run on the result. A gap lies between a cell's highest filled and lowest empty levels at Γ, so tail and defect states count. The formation energy is from the elements' crystals and O₂ and N₂ molecules, with no correction. The quench is many orders of magnitude faster than any real melt's, and the glass has no hydrogen or pores, so a deposited film may be denser or lighter. This composition may crystallise or unmix when it is really melted.", "check_against_measurements": {"summary": "This method's density was compared with 56 measurements on bulk silicate, aluminate and oxynitride glasses, of which 23 were new after the potential's last refit. It was 4% low on average and 11% low at worst, in the only glass with Ta, and a change between two glasses was off by 3.7% (root mean square). Only one glass had Ti, and every one with nitrogen also had Mg, Sr, Sc, Y or La. The number density is the same quantity over the known mean mass, so it has the same errors. No deposited film was compared, and nor was any gap, formation energy or coordination number.", "properties": {"density": {"bar": "met", "least_change_taken_as_resolved": "8%"}, "number density": {"bar": "met", "least_change_taken_as_resolved": "8%"}}}, "density_g_per_cm3": {"mean": 3.898, "standard_error": 0.008}, "atoms_per_nm3": {"mean": 75.705, "standard_error": 0.152}, "mean_coordination": {"mean": 4.948, "standard_error": 0.016}, "formation_energy_ev_per_atom": {"mean": -3.284, "standard_error": 0.008}, "r2scan_gap_ev": {"mean": 4.189, "standard_error": 0.067}, "hse06_gap_ev": {"mean": 5.267, "standard_error": 0.087}, "each_glass_density_g_per_cm3": [3.844, 3.948, 3.875, 3.931, 3.864, 3.873, 3.905, 3.908, 3.899, 3.886, 3.935, 3.885, 3.952, 3.869, 3.901, 3.895], "neighbours": {"Al": {"O": {"number": 4.256, "distance_angstrom": 1.801}}, "La": {"O": {"number": 7.191, "distance_angstrom": 2.582}}, "Si": {"O": {"number": 4.008, "distance_angstrom": 1.637}}}, "small_cells": {"asked": 6, "relaxed": 6, "with_hse06": 6, "whose_relaxation_ended_early": 0, "with_crystalline_order": 0}, "run_times": ["a learned potential's quench at 7 K/ps in LAMMPS, 4 melts to a run, 4 runs (399 atoms): 2,987 to 3,043 s each on 4 vCPUs (Intel Xeon).", "a learned potential's quench of 6 small cells in LAMMPS (81 atoms): 216 s on 4 vCPUs (AMD EPYC).", "r²SCAN relaxation, 6 runs (78 to 81 atoms): 21 to 95 s each on 16 vCPUs (AMD EPYC, Intel Xeon).", "r²SCAN single point, 6 runs (78 to 81 atoms): 9 to 14 s each on 16 vCPUs (Intel Xeon).", "HSE06 single point, 6 runs (78 to 81 atoms): 18 to 53 s each on 16 vCPUs (Intel Xeon)."]}